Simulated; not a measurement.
{"formula": "Rb2Pd2Hg", "space_group": "R-3m", "property": "electric field gradients and quadrupole couplings", "method": {"name": "r²SCAN+rVV10", "program": "our DFT code", "known_error": "These runs use our DFT code's usual PAW data, as the ground state did."}, "notes": ["The gradients are for atoms at rest. Vzz is the tensor's principal value of largest size. A coupling is the size of eQVzz/h, for the isotope's tabulated quadrupole moment Q (Stone, IAEA, INDC(NDS)-0833, 2021).", "Spin–orbit coupling is left out, which can move the gradients at and beside Hg. In our tests it moved some heavy elements' by next to nothing, and Bi's in Bi₂Se₃ by over half.", "We haven't compared a gradient at Hg with measurement, so the known error doesn't cover it.", "The gradients are those of the magnetic state, whose order, uneven filling of the orbitals or slight distortion can give a site a gradient or an asymmetry that the structure's symmetry forbids. Where it makes a site's atoms differ, the largest is given. An NQR line leaves out the hyperfine field of that order, which would split it."], "caution": "Some of these results are doubtful; see the notes after them.", "structure": {"cell": {"a": 4.678, "c": 30.668}, "sites": [["Rb", "6c", 0, 0, 0.4238], ["Pd", "6c", 0, 0, 0.3231], ["Hg", "3a", 0, 0, 0]], "relaxed_in": "r²SCAN+rVV10", "starting_structure": "a calculated one from the Alexandria database"}, "values": {"sites": {"Rb": {"Vzz_1e21_V_per_m2": -2.9, "asymmetry": 0.0, "isotope": "87Rb", "quadrupole_coupling_size_MHz": 9.36, "highest_NQR_line_MHz": 4.68}, "Pd": {"Vzz_1e21_V_per_m2": 6.79, "asymmetry": 0.0, "isotope": "105Pd", "quadrupole_coupling_size_MHz": 108, "highest_NQR_line_MHz": 32.5}, "Hg": {"Vzz_1e21_V_per_m2": 44.9, "asymmetry": 0.0, "Vzz_axis": "along c", "isotope": "201Hg", "quadrupole_coupling_size_MHz": 421, "highest_NQR_line_MHz": 210}}}, "ground_state": {"method": "r²SCAN+rVV10", "program": "our DFT code", "energy_above_hull_meV_per_atom": 9, "magnetic_order": "ferromagnetic", "kind_of_order_is_decided_in_this_method": null}, "notes_on_the_results": {"notes": ["The gradient at Pd is what is left of large parts that cancel. In our repeats of gradients over 0.3 × 10²¹ V/m² that passed our other checks, our DFT code's and VASP's sizes differed by over a quarter at 3 of 36 sites of Pd.", "At Rb and Pd, a coarser mesh of k-points may change the gradient by up to a quarter, or by 0.04 × 10²¹ V/m² where it is small.", "The remaining notes are on the crystal's structure and ground state.", "The magnetic order is undecided, since a rougher run with opposed spins, which are slight within the atomic spheres, ended near or below parallel spins and wasn't followed up. DFT often gives a metal weak moments that the real one lacks, so this one's may not be real.", "We don't give a verdict on whether the magnetic order is decided, which is in doubt."]}, "run_times": {"this_property": ["Our DFT code, r²SCAN+rVV10 single point with electric field gradients (5 atoms, 2,700 k-points, spin-polarised): 2.0 min on 16 vCPUs (Intel Xeon).", "Our DFT code, r²SCAN+rVV10 single point with electric field gradients on a coarser k-mesh as a check (5 atoms, 1,323 k-points, spin-polarised): 2.2 min on 4 vCPUs (Intel Xeon).", "Together these used 40 vCPU-minutes."]}}